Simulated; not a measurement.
{"series": "Core levels of the products of the adsorption of SiI4 on Ru(0001)", "what_changes": "how the surface is ended", "about": "These values are gathered from the members' own records, and the series may have further members that aren't given here. A pair of members is compared in the methods that have both. The methods disagree on it if two put it in opposite orders, each by more than any stated margin, and it's otherwise too close to tell if one is within that margin. Signs are counted likewise. A percentage is null where the mean size is within the margin. Agreement between methods doesn't show that they're right.", "quantities": [{"quantity": "Si 2p3/2 binding energy from the Fermi level, in eV", "methods_and_checks": ["Plane-wave PAW DFT in VASP 6.6.1, as the difference of total energies with and without a core hole, corrected on a surface for the hole's periodic images. Each functional takes the same structure, which r²SCAN+rVV10 in our DFT code relaxed, mostly from a learned potential's proposal. Each element's binding energies are tied to one measured line, so the functionals' agreement on their size shows little, and it's their changes between members that test them. The runs have a frozen core, and on our test molecules r²SCAN's 2p shifts of Al, Si, P and S were on average 6 to 7% larger than all-electron PySCF's, by up to 0.6 eV, and some metals' were off by as large a share or more. A small shift whose initial- and final-state parts nearly cancel can be off by a larger one. A member with unlike atoms of an element gives the sort that its note names. Unless the quantity names an element, that atom can be of another element from one member to the next, as the one that binds comes first. Outside metals each face has its own zero, its vacuum level, so a change of binding energy between faces includes that of their potentials, and spectra wouldn't show it as it stands. Members can differ in their site and coverage, and their own records have the known errors."], "members": [{"member": "bare Ru(0001)", "note": "2p3/2 of Si, bonded to 3 Ru of the surface; its sort is unchecked against measurements", "r²SCAN": 98.46, "RPBE": 98.58, "PBEsol": 98.76}, {"member": "Ru(0001), with a full layer of H in fcc hollows", "note": "2p3/2 of Si in I3Si, bonded to 3 I, and to Ru of the surface; its sort is unchecked against measurements", "r²SCAN": 100.85, "RPBE": 100.8, "PBEsol": 100.9}, {"member": "Ru(0001), with a quarter layer of O in hcp hollows (2×2)", "note": "2p3/2 of Si in ISi, bonded to I, and to O and Ru of the surface; its sort is unchecked against measurements", "r²SCAN": 100.21, "RPBE": 100.22, "PBEsol": 100.31}], "agreement": {"margin": 0.1, "all methods": {"on_each_member's_sign": {"agree": 3, "disagree": 0}, "on_each_pair's_order": {"agree": 3, "disagree": 0}}, "RPBE against r²SCAN": {"on_each_member's_sign": {"agree": 3, "disagree": 0}, "on_each_pair's_order": {"agree": 3, "disagree": 0}, "mean_difference": 0.0267, "mean_absolute_difference_as_percent_of_the_mean_size": 0.1, "mean_absolute_difference_in_changes_between_members_as_percent_of_their_mean_size": 7.1}, "PBEsol against r²SCAN": {"on_each_member's_sign": {"agree": 3, "disagree": 0}, "on_each_pair's_order": {"agree": 3, "disagree": 0}, "mean_difference": 0.15, "mean_absolute_difference_as_percent_of_the_mean_size": 0.2, "mean_absolute_difference_in_changes_between_members_as_percent_of_their_mean_size": 10.5}}}, {"quantity": "shift from free SiI4's Si bonded to 4 I, in eV", "methods_and_checks": ["Plane-wave PAW DFT in VASP 6.6.1, as the difference of total energies with and without a core hole, corrected on a surface for the hole's periodic images. Each functional takes the same structure, which r²SCAN+rVV10 in our DFT code relaxed, mostly from a learned potential's proposal. Each element's binding energies are tied to one measured line, so the functionals' agreement on their size shows little, and it's their changes between members that test them. The runs have a frozen core, and on our test molecules r²SCAN's 2p shifts of Al, Si, P and S were on average 6 to 7% larger than all-electron PySCF's, by up to 0.6 eV, and some metals' were off by as large a share or more. A small shift whose initial- and final-state parts nearly cancel can be off by a larger one. A member with unlike atoms of an element gives the sort that its note names. Unless the quantity names an element, that atom can be of another element from one member to the next, as the one that binds comes first. Outside metals each face has its own zero, its vacuum level, so a change of binding energy between faces includes that of their potentials, and spectra wouldn't show it as it stands. Members can differ in their site and coverage, and their own records have the known errors."], "members": [{"member": "bare Ru(0001)", "note": "2p3/2 of Si, bonded to 3 Ru of the surface; counted from free SiI4's Si bonded to 4 I; its sort is unchecked against measurements", "r²SCAN": -5.29, "RPBE": -5.06, "PBEsol": -4.77}, {"member": "Ru(0001), with a full layer of H in fcc hollows", "note": "2p3/2 of Si in I3Si, bonded to 3 I, and to Ru of the surface; counted from free SiI4's Si bonded to 4 I; its sort is unchecked against measurements", "r²SCAN": -2.94, "RPBE": -2.87, "PBEsol": -2.79}, {"member": "Ru(0001), with a quarter layer of O in hcp hollows (2×2)", "note": "2p3/2 of Si in ISi, bonded to I, and to O and Ru of the surface; counted from free SiI4's Si bonded to 4 I; its sort is unchecked against measurements", "r²SCAN": -3.37, "RPBE": -3.27, "PBEsol": -3.09}], "agreement": {"margin": 0.1, "all methods": {"on_each_member's_sign": {"agree": 3, "disagree": 0}, "on_each_pair's_order": {"agree": 3, "disagree": 0}}, "RPBE against r²SCAN": {"on_each_member's_sign": {"agree": 3, "disagree": 0}, "on_each_pair's_order": {"agree": 3, "disagree": 0}, "mean_difference": 0.133, "mean_absolute_difference_as_percent_of_the_mean_size": 3.4, "mean_absolute_difference_in_changes_between_members_as_percent_of_their_mean_size": 6.8}, "PBEsol against r²SCAN": {"on_each_member's_sign": {"agree": 3, "disagree": 0}, "on_each_pair's_order": {"agree": 3, "disagree": 0}, "mean_difference": 0.317, "mean_absolute_difference_as_percent_of_the_mean_size": 8.2, "mean_absolute_difference_in_changes_between_members_as_percent_of_their_mean_size": 15.7}}}, {"quantity": "I 3d5/2 binding energy from the Fermi level, in eV", "methods_and_checks": ["Plane-wave PAW DFT in VASP 6.6.1, as the difference of total energies with and without a core hole, corrected on a surface for the hole's periodic images. Each functional takes the same structure, which r²SCAN+rVV10 in our DFT code relaxed, mostly from a learned potential's proposal. Each element's binding energies are tied to one measured line, so the functionals' agreement on their size shows little, and it's their changes between members that test them. The runs have a frozen core, and on our test molecules r²SCAN's 2p shifts of Al, Si, P and S were on average 6 to 7% larger than all-electron PySCF's, by up to 0.6 eV, and some metals' were off by as large a share or more. A small shift whose initial- and final-state parts nearly cancel can be off by a larger one. A member with unlike atoms of an element gives the sort that its note names. Unless the quantity names an element, that atom can be of another element from one member to the next, as the one that binds comes first. Outside metals each face has its own zero, its vacuum level, so a change of binding energy between faces includes that of their potentials, and spectra wouldn't show it as it stands. Members can differ in their site and coverage, and their own records have the known errors."], "members": [{"member": "bare Ru(0001)", "note": "3d5/2 of I, bonded to 3 Ru of the surface; its sort is unchecked against measurements", "r²SCAN": 619.87, "RPBE": 619.94, "PBEsol": 619.95}, {"member": "Ru(0001), with a full layer of H in fcc hollows", "note": "3d5/2 of I, bonded to 3 Ru of the surface; its sort is unchecked against measurements", "r²SCAN": 619.47, "RPBE": 619.56, "PBEsol": 619.61}, {"member": "Ru(0001), with a quarter layer of O in hcp hollows (2×2)", "note": "3d5/2 of I, bonded to 3 Ru of the surface; its sort is unchecked against measurements", "r²SCAN": 619.67, "RPBE": 619.76, "PBEsol": 619.78}], "agreement": {"margin": 0.1, "all methods": {"on_each_member's_sign": {"agree": 3, "disagree": 0}, "on_each_pair's_order": {"agree": 3, "disagree": 0}}, "RPBE against r²SCAN": {"on_each_member's_sign": {"agree": 3, "disagree": 0}, "on_each_pair's_order": {"agree": 3, "disagree": 0}, "mean_difference": 0.0833, "mean_absolute_difference_as_percent_of_the_mean_size": 0.0, "mean_absolute_difference_in_changes_between_members_as_percent_of_their_mean_size": 5.0}, "PBEsol against r²SCAN": {"on_each_member's_sign": {"agree": 3, "disagree": 0}, "on_each_pair's_order": {"agree": 3, "disagree": 0}, "mean_difference": 0.11, "mean_absolute_difference_as_percent_of_the_mean_size": 0.0, "mean_absolute_difference_in_changes_between_members_as_percent_of_their_mean_size": 15.0}}}, {"quantity": "shift from free SiI4's I bonded to Si, in eV", "methods_and_checks": ["Plane-wave PAW DFT in VASP 6.6.1, as the difference of total energies with and without a core hole, corrected on a surface for the hole's periodic images. Each functional takes the same structure, which r²SCAN+rVV10 in our DFT code relaxed, mostly from a learned potential's proposal. Each element's binding energies are tied to one measured line, so the functionals' agreement on their size shows little, and it's their changes between members that test them. The runs have a frozen core, and on our test molecules r²SCAN's 2p shifts of Al, Si, P and S were on average 6 to 7% larger than all-electron PySCF's, by up to 0.6 eV, and some metals' were off by as large a share or more. A small shift whose initial- and final-state parts nearly cancel can be off by a larger one. A member with unlike atoms of an element gives the sort that its note names. Unless the quantity names an element, that atom can be of another element from one member to the next, as the one that binds comes first. Outside metals each face has its own zero, its vacuum level, so a change of binding energy between faces includes that of their potentials, and spectra wouldn't show it as it stands. Members can differ in their site and coverage, and their own records have the known errors."], "members": [{"member": "bare Ru(0001)", "note": "3d5/2 of I, bonded to 3 Ru of the surface; counted from free SiI4's I bonded to Si; its sort is unchecked against measurements", "r²SCAN": -1.6, "RPBE": -1.62, "PBEsol": -1.38}, {"member": "Ru(0001), with a full layer of H in fcc hollows", "note": "3d5/2 of I, bonded to 3 Ru of the surface; counted from free SiI4's I bonded to Si; its sort is unchecked against measurements", "r²SCAN": -2.04, "RPBE": -2.02, "PBEsol": -1.87}, {"member": "Ru(0001), with a quarter layer of O in hcp hollows (2×2)", "note": "3d5/2 of I, bonded to 3 Ru of the surface; counted from free SiI4's I bonded to Si; its sort is unchecked against measurements", "r²SCAN": -1.64, "RPBE": -1.64, "PBEsol": -1.42}], "agreement": {"margin": 0.1, "all methods": {"on_each_member's_sign": {"agree": 3, "disagree": 0}, "on_each_pair's_order": {"agree": 2, "disagree": 0, "too_close_to_tell": 1}}, "RPBE against r²SCAN": {"on_each_member's_sign": {"agree": 3, "disagree": 0}, "on_each_pair's_order": {"agree": 2, "disagree": 0, "too_close_to_tell": 1}, "mean_difference": 0.0, "mean_absolute_difference_as_percent_of_the_mean_size": 0.8, "mean_absolute_difference_in_changes_between_members_as_percent_of_their_mean_size": 9.1}, "PBEsol against r²SCAN": {"on_each_member's_sign": {"agree": 3, "disagree": 0}, "on_each_pair's_order": {"agree": 2, "disagree": 0, "too_close_to_tell": 1}, "mean_difference": 0.203, "mean_absolute_difference_as_percent_of_the_mean_size": 11.6, "mean_absolute_difference_in_changes_between_members_as_percent_of_their_mean_size": 11.4}}}, {"quantity": "shift from the substrate's own line, of a surface atom that the species has changed, in eV", "methods_and_checks": ["Plane-wave PAW DFT in VASP 6.6.1, as the difference of total energies with and without a core hole, corrected on a surface for the hole's periodic images. Each functional takes the same structure, which r²SCAN+rVV10 in our DFT code relaxed, mostly from a learned potential's proposal. Each element's binding energies are tied to one measured line, so the functionals' agreement on their size shows little, and it's their changes between members that test them. The runs have a frozen core, and on our test molecules r²SCAN's 2p shifts of Al, Si, P and S were on average 6 to 7% larger than all-electron PySCF's, by up to 0.6 eV, and some metals' were off by as large a share or more. A small shift whose initial- and final-state parts nearly cancel can be off by a larger one. A member with unlike atoms of an element gives the sort that its note names. Unless the quantity names an element, that atom can be of another element from one member to the next, as the one that binds comes first. Outside metals each face has its own zero, its vacuum level, so a change of binding energy between faces includes that of their potentials, and spectra wouldn't show it as it stands. Members can differ in their site and coverage, and their own records have the known errors."], "members": [{"member": "bare Ru(0001)", "note": "3d5/2 of surface Ru bonded to 9 Ru, and to Si of the species; its sort is unchecked against measurements", "r²SCAN": -0.47, "RPBE": -0.45, "PBEsol": -0.45}, {"member": "Ru(0001), with a full layer of H in fcc hollows", "note": "3d5/2 of surface Ru bonded to 3 H and 9 Ru, and to Si of the species; its sort is unchecked against measurements", "r²SCAN": -0.1, "RPBE": -0.1, "PBEsol": -0.15}, {"member": "Ru(0001), with a quarter layer of O in hcp hollows (2×2)", "note": "3d5/2 of surface Ru bonded to 9 Ru, and to Si of the species; its sort is unchecked against measurements", "r²SCAN": -0.23, "RPBE": -0.22, "PBEsol": -0.24}], "agreement": {"margin": 0.1, "all methods": {"on_each_member's_sign": {"agree": 2, "disagree": 0, "too_close_to_tell": 1}, "on_each_pair's_order": {"agree": 2, "disagree": 0, "too_close_to_tell": 1}}, "RPBE against r²SCAN": {"on_each_member's_sign": {"agree": 2, "disagree": 0, "too_close_to_tell": 1}, "on_each_pair's_order": {"agree": 3, "disagree": 0}, "mean_difference": 0.01, "mean_absolute_difference_as_percent_of_the_mean_size": 3.7, "mean_absolute_difference_in_changes_between_members_as_percent_of_their_mean_size": 5.4}, "PBEsol against r²SCAN": {"on_each_member's_sign": {"agree": 2, "disagree": 0, "too_close_to_tell": 1}, "on_each_pair's_order": {"agree": 2, "disagree": 0, "too_close_to_tell": 1}, "mean_difference": -0.0133, "mean_absolute_difference_as_percent_of_the_mean_size": 10.0, "mean_absolute_difference_in_changes_between_members_as_percent_of_their_mean_size": 18.9}}}]}